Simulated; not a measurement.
{"formula": "C14H14Br2N6O", "space_group": "P-1", "property": "orbital make-up of the electronic states", "method": {"name": "r²SCAN+rVV10, with Löwdin's projections of the states", "program": "our DFT code", "known_error": "In our tests on 61 crystals, our DFT code and VASP agreed within 0.05 eV on a centre and 1 point on a share nine times in ten, but another choice of orbitals often changes a share by 10 to 60% of itself, and typically moves a centre by 0.1 eV, or by 0.3 for an early metal's d and 0.7 for a metal's p."}, "notes": ["Our DFT code projects the states on free atoms' orbitals, made orthogonal by Löwdin's method, and our own script averages over energy, so counts and shares are approximate.", "A shell's centre is the mean energy of the middle 80% of its filled states, over all its element's atoms, and its marks are the means around their 10% and 90% points. Its count includes its share of the bonds, so a formally empty shell has one too.", "What a shell has below the lowest energy that is counted, as in the 2s bands of N, O and F, is left out, so its count can be short.", "Energies are from the valence-band top, and states are counted down to −12 eV. A shell may have gaps between its marks, so its centre is a mean and needn't be a level. Weight in a distant band can pull a mark far out, and the centre too.", "The shares of the highest filled and the lowest empty state are means over any states that are degenerate with them. Those within 0.3 eV can differ, since a flatter band nearby can outweigh that state.", "The rest of the states lies in shells that aren't named, such as most elements' outer s, or in no orbital, as between the atoms.", "These states are calculated without spin–orbit coupling, which would split Br 4p.", "The remaining notes are on the crystal's structure and ground state.", "In a crystal of molecules, the gap in r²SCAN+rVV10 was typically 35 to 45% narrower than by G₀W₀ in our tests."], "structure": {"cell": {"a": 6.962, "b": 7.538, "c": 16.258, "alpha": 99.14, "beta": 96.64, "gamma": 107.57}, "sites": [["C", "2i", 0.0109, 0.3708, 0.3327], ["C", "2i", 0.0124, 0.765, 0.6179], ["C", "2i", 0.0263, 0.412, 0.8322], ["C", "2i", 0.09, 0.6925, 0.7509], ["C", "2i", 0.1149, 0.6118, 0.8232], ["C", "2i", 0.1312, 0.9559, 0.6508], ["C", "2i", 0.2273, 0.2076, 0.0454], ["C", "2i", 0.205, 0.8876, 0.7782], ["C", "2i", 0.3207, 0.1071, 0.2385], ["C", "2i", 0.3408, 0.3283, 0.1283], ["C", "2i", 0.3711, 0.2749, 0.2075], ["C", "2i", 0.391, 0.1268, 0.3235], ["C", "2i", 0.4876, 0.4463, 0.2648], ["C", "2i", 0.4926, 0.6954, 0.625], ["H", "2i", 0.0706, 0.3155, 0.7864], ["H", "2i", 0.0631, 0.1842, 0.0406], ["H", "2i", 0.1021, 0.518, 0.3582], ["H", "2i", 0.1405, 0.6322, 0.179], ["H", "2i", 0.0776, 0.3968, 0.8958], ["H", "2i", 0.1478, 0.059, 0.6103], ["H", "2i", 0.2353, 0.9703, 0.198], ["H", "2i", 0.2496, 0.0691, 0.0376], ["H", "2i", 0.2807, 0.2753, -0.006], ["H", "2i", 0.3234, 0.7649, -0.0017], ["H", "2i", 0.4085, 0.0289, 0.8964], ["H", "2i", 0.3956, 0.2719, 0.7607], ["H", "2i", 0.3846, 0.684, 0.078], ["H", "2i", 0.4383, 0.6864, 0.5586], ["O", "2i", 0.3694, 0.7985, 0.06], ["N", "2i", 0.2277, 0.0193, 0.7306], ["N", "2i", 0.2344, 0.7466, 0.8869], ["N", "2i", 0.2866, 0.9144, 0.8606], ["N", "2i", 0.4317, 0.5138, 0.1375], ["N", "2i", 0.443, 0.5347, 0.6532], ["N", "2i", 0.4819, 0.4142, 0.7799], ["Br", "2i", 0.125, 0.3046, 0.4957], ["Br", "2i", 0.3347, 0.9131, 0.3757]], "relaxed_in": "r²SCAN+rVV10", "starting_structure": "a measured one from the Crystallography Open Database"}, "values": {"filled_shells": {"C 2p": {"electrons_per_atom": 2.7, "centre_eV": -5.11, "lower_mark_eV": -9.6, "upper_mark_eV": -1.1}, "H 1s": {"electrons_per_atom": 0.6, "centre_eV": -5.77, "lower_mark_eV": -9.5, "upper_mark_eV": -3.3}, "O 2p": {"electrons_per_atom": 5.0, "centre_eV": -3.7, "lower_mark_eV": -7.6, "upper_mark_eV": -1.6}, "N 2p": {"electrons_per_atom": 3.4, "centre_eV": -4.55, "lower_mark_eV": -9.6, "upper_mark_eV": -0.8}, "Br 4p": {"electrons_per_atom": 5.0, "centre_eV": -2.36, "lower_mark_eV": -5.4, "upper_mark_eV": -0.7}}, "shares_within_0.3_eV_of_the_valence_band_top_percent": {"C 2p": 46, "N 2p": 32, "Br 4p": 17, "H 1s": 3, "the rest": 1}, "shares_within_0.3_eV_of_the_conduction_band_bottom_percent": {"C 2p": 61, "N 2p": 33, "H 1s": 1, "Br 4p": 1, "the rest": 4}, "shares_of_the_highest_filled_state_percent": {"C 2p": 46, "N 2p": 34, "Br 4p": 17, "H 1s": 2, "the rest": 1}, "shares_of_the_lowest_empty_state_percent": {"C 2p": 60, "N 2p": 32, "H 1s": 1, "Br 4p": 1, "the rest": 5}}, "ground_state": {"method": "r²SCAN+rVV10", "program": "our DFT code", "energy_above_hull_meV_per_atom": 280, "magnetic_order": "none"}, "run_times": {"this_property": ["Our DFT code, r²SCAN+rVV10 single point with density of states (74 atoms, 48 k-points, 288-point k-mesh for the density of states): 5.8 min on 16 vCPUs (Intel Xeon)."]}}